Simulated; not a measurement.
{"material": "amorphous Hf₀.₈Sr₀.₂O₁.₁N₀.₄₇ on GaN", "family": "amorphous insulators on GaN and silicon carbide", "design": {"channel": "GaN", "host": "Hf", "guest": "Sr", "share": 0.2, "nitrogen": 0.3}, "what": "one cell of amorphous Hf₀.₈Sr₀.₂O₁.₁N₀.₄₇", "formula": "Hf32Sr8N18O45", "method": "Quenched from the melt with the learned potential PET-MAD, which also gave the vibrations, and relaxed with its cell in r²SCAN (our DFT code). The gap with vibrations is from one snapshot, so its difference from the gap at rest is noisy. A gap is at Γ. It passes over one filled level for every 20 anions, and up to as many empty ones that are spread over fewer than ten atoms. The optical permittivity is from r²SCAN in VASP.", "check_against_measurements": {"summary": "Barriers for holes were compared with 18 photoemission values from three groups, mostly of simple oxides on GaN. A change of insulator within one group's values was 0.63 eV off, against 1.03 eV for predicting no change, but among the metal oxides alone it was hardly better than predicting no change. Barriers for electrons failed the same check (1.6 eV off, no better than no change), and oxynitrides, the interface's own dipole and the other properties are unchecked.", "properties": {"barrier for holes": {"bar": "missed, with an error in a change of 0.63 eV, where 0.5 was allowed and predicting no change gives 1.03", "least_change_taken_as_resolved": "0.65 eV"}}, "failed": {"barrier for electrons": "an error in a change of 1.63 eV, against a bar of 0.50 and 1.60 for predicting no change"}}, "known_limit": "Against 12 measured cases on GaN and SiC, ten of this method's conduction edges were within about 0.8 eV, as often high as low. MgO's was about 3 eV too low, and that of an oxide of Al and Ti 1.5 eV too high. So a change in the barrier for electrons between insulators was no better than predicting none.", "caveats": ["By our own rule, a cell is partly crystallised if its cations' strongest Bragg peak is over half a perfect crystal's. Glassy ones have 0.15 to 0.4 of it, and some lie between.", "The hybrid's gaps of these glasses can miss those of real films by about 2 eV either way. Silica's is 9.9 eV against a measured 8.9 (Afanas'ev and Stesmans, 2000), and MgO's barriers on GaN are 2.3 eV for holes and 0.1 for electrons, against a measured 1.2 and 2.8 (Supardan and colleagues, 2019)."], "quench_ps": 13.8, "partly_crystallised": false, "density_g_cm3": 8.266, "optical_permittivity_zz": 4.461, "gap_ev": {"r2scan": 3.129, "hse06": 3.936, "dielectric_dependent_pbe0": 4.474, "dielectric_dependent_pbe0_with_vibrations": 4.32}, "cations": {"Hf": {"anions_around": 5.938, "median_bond_angstrom": 2.121}, "Sr": {"anions_around": 6.5, "median_bond_angstrom": 2.609}}, "largest_force_left_ev_angstrom": 0.03, "structure_from_learned_potential": {"lattice_angstrom": [[11.385, 0.0, 0.0], [0.0, 11.385, 0.0], [0.0, 0.0, 11.385]], "sites_fractional": [["N", 0.2542, 0.6605, 0.4723], ["N", 0.9678, 0.5026, 0.4048], ["O", 0.0911, 0.0768, 0.6598], ["Hf", 0.8078, 0.4382, 0.3305], ["N", 0.8335, 0.1147, 0.6718], ["O", 0.5335, 0.6927, 0.4789], ["Hf", 0.298, 0.5012, 0.5612], ["O", 0.6782, 0.4141, 0.7135], ["O", 0.2096, 0.4392, 0.4041], ["Hf", 0.0469, 0.387, 0.5315], ["O", 0.7909, 0.6244, 0.6544], ["N", 0.2754, 0.6229, 0.206], ["Sr", 0.4363, 0.0189, 0.2814], ["Hf", 0.616, 0.5598, 0.6086], ["O", 0.6673, 0.3878, 0.2192], ["Hf", 0.9005, 0.6394, 0.5193], ["O", 0.0135, 0.6067, 0.1567], ["Hf", 0.0498, 0.8294, 0.9444], ["O", 0.7271, 0.806, 0.176], ["Hf", 0.7192, 0.2455, 0.1221], ["Hf", 0.7002, 0.0226, 0.7639], ["Sr", 0.8873, 0.4847, 0.8127], ["Sr", 0.3832, 0.6705, 0.8666], ["N", 0.8498, 0.9724, 0.8735], ["N", 0.3107, 0.0766, 0.8595], ["Hf", 0.1173, 0.6893, 0.6931], ["O", 0.5257, 0.8053, 0.278], ["N", 0.1362, 0.9325, 0.0906], ["Sr", 0.5285, 0.3497, 0.3719], ["O", 0.7068, 0.8991, 0.6476], ["Hf", 0.1388, 0.5432, 0.0514], ["O", 0.0291, 0.5461, 0.6303], ["Hf", 0.7628, 0.2711, 0.6177], ["O", 0.5372, 0.1735, 0.9411], ["Sr", 0.8774, 0.9486, 0.5076], ["N", 0.6299, 0.9233, 0.9949], ["N", 0.3986, 0.838, 0.0383], ["Hf", 0.0088, 0.2933, 0.0842], ["Hf", 0.6654, 0.6751, 0.343], ["O", 0.1721, 0.7127, 0.9957], ["Hf", 0.9644, 0.0891, 0.7959], ["Hf", 0.4253, 0.2462, 0.0782], ["Hf", 0.391, 0.6931, 0.3533], ["Sr", 0.7581, 0.7528, 0.8162], ["O", 0.5171, 0.3997, 0.0191], ["Hf", 0.5654, 0.7903, 0.1034], ["N", 0.7412, 0.3487, 0.9767], ["O", 0.9107, 0.8005, 0.0414], ["Hf", 0.8997, 0.7379, 0.2167], ["Hf", 0.2115, 0.2922, 0.2869], ["Hf", 0.6936, 0.5132, 0.07], ["Hf", 0.4652, 0.9912, 0.952], ["O", 0.3008, 0.8469, 0.3076], ["O", 0.5031, 0.5684, 0.2834], ["O", 0.2679, 0.9324, 0.5538], ["O", 0.0883, 0.2439, 0.4322], ["O", 0.0468, 0.4301, 0.9567], ["N", 0.0226, 0.7792, 0.5685], ["O", 0.741, 0.2914, 0.4478], ["O", 0.2614, 0.2609, 0.0083], ["N", 0.0883, 0.9938, 0.4049], ["N", 0.7156, 0.5387, 0.4513], ["N", 0.3688, 0.3534, 0.2143], ["O", 0.622, 0.1958, 0.7231], ["O", 0.8281, 0.1153, 0.0872], ["O", 0.5545, 0.6704, 0.7298], ["Hf", 0.1183, 0.5806, 0.3131], ["N", 0.0588, 0.753, 0.3131], ["O", 0.9205, 0.3401, 0.6443], ["Sr", 0.2268, 0.3664, 0.8293], ["Sr", 0.4943, 0.8431, 0.6202], ["O", 0.3618, 0.0747, 0.0929], ["O", 0.0034, 0.7056, 0.8247], ["O", 0.1179, 0.4121, 0.1813], ["O", 0.8954, 0.937, 0.2255], ["O", 0.2599, 0.5711, 0.7182], ["O", 0.4327, 0.3286, 0.7914], ["O", 0.0988, 0.9771, 0.8593], ["O", 0.035, 0.1892, 0.9299], ["O", 0.817, 0.7571, 0.4], ["O", 0.3238, 0.1307, 0.6244], ["Hf", 0.4093, 0.5102, 0.1363], ["Hf", 0.2307, 0.9814, 0.728], ["O", 0.238, 0.8084, 0.7631], ["N", 0.1063, 0.172, 0.1738], ["O", 0.8779, 0.3176, 0.1971], ["N", 0.7774, 0.5868, 0.2199], ["Hf", 0.5988, 0.3313, 0.8617], ["O", 0.4674, 0.4645, 0.5509], ["Hf", 0.1932, 0.0956, 0.0016], ["Hf", 0.2542, 0.8019, 0.1364], ["Hf", 0.1533, 0.8267, 0.448], ["Hf", 0.437, 0.1551, 0.7484], ["N", 0.5108, 0.9877, 0.7758], ["O", 0.3058, 0.1633, 0.3733], ["O", 0.3019, 0.5113, 0.9888], ["O", 0.5621, 0.1777, 0.187], ["Hf", 0.1883, 0.1088, 0.4984], ["O", 0.5449, 0.6221, 0.0523], ["O", 0.1979, 0.3647, 0.6183], ["Hf", 0.0512, 0.0072, 0.234], ["Hf", 0.7989, 0.9472, 0.0563], ["O", 0.7714, 0.5951, 0.9462]]}, "structure_after_r2scan": {"lattice_angstrom": [[11.248, -0.277, -0.015], [-0.277, 11.693, 0.033], [-0.015, 0.033, 11.286]], "sites_fractional": [["N", 0.2492, 0.6536, 0.4633], ["N", 0.9678, 0.5053, 0.4041], ["O", 0.09, 0.0694, 0.656], ["Hf", 0.8061, 0.4406, 0.325], ["N", 0.8355, 0.1191, 0.6599], ["O", 0.538, 0.6849, 0.4829], ["Hf", 0.2954, 0.5044, 0.561], ["O", 0.6734, 0.4114, 0.7075], ["O", 0.2035, 0.4396, 0.4035], ["Hf", 0.0424, 0.3921, 0.5284], ["O", 0.7905, 0.625, 0.6575], ["N", 0.2799, 0.6207, 0.2092], ["Sr", 0.4332, 0.0308, 0.2861], ["Hf", 0.6157, 0.5604, 0.6091], ["O", 0.6635, 0.3896, 0.2108], ["Hf", 0.8982, 0.6344, 0.5186], ["O", 0.0094, 0.5994, 0.1624], ["Hf", 0.065, 0.8207, 0.9361], ["O", 0.7368, 0.7967, 0.1697], ["Hf", 0.7177, 0.2489, 0.1205], ["Hf", 0.7004, 0.0231, 0.7496], ["Sr", 0.8855, 0.4869, 0.81], ["Sr", 0.3836, 0.6793, 0.8757], ["N", 0.8334, 0.9821, 0.8693], ["N", 0.3093, 0.0646, 0.8574], ["Hf", 0.1238, 0.6957, 0.6867], ["O", 0.5373, 0.804, 0.2885], ["N", 0.1455, 0.9348, 0.0913], ["Sr", 0.5205, 0.3512, 0.3699], ["O", 0.7077, 0.8979, 0.6367], ["Hf", 0.128, 0.5348, 0.0531], ["O", 0.0328, 0.5497, 0.628], ["Hf", 0.7579, 0.2704, 0.613], ["O", 0.5328, 0.1784, 0.9415], ["Sr", 0.8818, 0.9407, 0.5014], ["N", 0.6267, 0.9521, 0.0402], ["N", 0.3992, 0.8398, 0.048], ["Hf", 0.9981, 0.2783, 0.0812], ["Hf", 0.6714, 0.6708, 0.3397], ["O", 0.1661, 0.7067, 0.014], ["Hf", 0.9628, 0.0907, 0.792], ["Hf", 0.4246, 0.251, 0.0771], ["Hf", 0.3974, 0.6898, 0.3548], ["Sr", 0.7668, 0.754, 0.8152], ["O", 0.5103, 0.4077, 0.0063], ["Hf", 0.5669, 0.7975, 0.1149], ["N", 0.7368, 0.3505, 0.9741], ["O", 0.9162, 0.8125, 0.0343], ["Hf", 0.9061, 0.7358, 0.2055], ["Hf", 0.2072, 0.2997, 0.2841], ["Hf", 0.6877, 0.5158, 0.0644], ["Hf", 0.4667, 0.9937, 0.9648], ["O", 0.3167, 0.8445, 0.3179], ["O", 0.506, 0.5698, 0.2805], ["O", 0.2697, 0.8606, 0.5976], ["O", 0.0761, 0.2467, 0.4337], ["O", 0.0376, 0.4222, 0.9555], ["N", 0.0229, 0.7759, 0.5599], ["O", 0.7315, 0.2956, 0.4442], ["O", 0.2655, 0.2566, 0.9986], ["N", 0.122, 0.9965, 0.4094], ["N", 0.7194, 0.5401, 0.4511], ["N", 0.3652, 0.359, 0.2076], ["O", 0.6205, 0.191, 0.7195], ["O", 0.8428, 0.1324, 0.0805], ["O", 0.5557, 0.6655, 0.7335], ["Hf", 0.1232, 0.586, 0.3169], ["N", 0.0791, 0.7641, 0.2935], ["O", 0.9148, 0.3469, 0.6425], ["Sr", 0.2285, 0.3718, 0.8317], ["Sr", 0.4962, 0.8324, 0.6237], ["O", 0.3593, 0.0811, 0.0942], ["O", 0.9995, 0.7021, 0.8183], ["O", 0.1116, 0.4055, 0.1768], ["O", 0.9012, 0.9482, 0.2285], ["O", 0.2656, 0.585, 0.7142], ["O", 0.4257, 0.3092, 0.78], ["O", 0.0858, 0.9803, 0.8626], ["O", 0.0381, 0.1898, 0.9219], ["O", 0.83, 0.7522, 0.392], ["O", 0.327, 0.0912, 0.6147], ["Hf", 0.4068, 0.5147, 0.132], ["Hf", 0.2201, 0.9694, 0.7298], ["O", 0.2094, 0.8098, 0.8093], ["N", 0.106, 0.1698, 0.173], ["O", 0.8741, 0.3188, 0.2011], ["N", 0.7775, 0.5857, 0.2165], ["Hf", 0.5936, 0.3298, 0.8564], ["O", 0.4617, 0.4657, 0.5493], ["Hf", 0.1922, 0.0944, 0.9964], ["Hf", 0.248, 0.8008, 0.148], ["Hf", 0.1643, 0.8265, 0.4461], ["Hf", 0.4359, 0.1405, 0.7464], ["N", 0.5166, 0.9806, 0.7874], ["O", 0.3099, 0.1883, 0.3824], ["O", 0.2936, 0.5157, 0.9865], ["O", 0.5568, 0.1866, 0.1932], ["Hf", 0.1834, 0.1311, 0.5023], ["O", 0.5457, 0.6305, 0.0505], ["O", 0.1944, 0.3658, 0.62], ["Hf", 0.0658, 0.0053, 0.2359], ["Hf", 0.8066, 0.9601, 0.0594], ["O", 0.7737, 0.5951, 0.9427]]}, "run_times": ["r²SCAN and HSE06 on the channel's crystal in our DFT code (4 atoms): 11 s on 16 vCPUs (Intel Xeon).", "melt, quench and vibrations of the glass with PET-MAD, 6 runs (103 atoms): 1,780 to 2,377 s each on 4 vCPUs (AMD EPYC).", "r²SCAN relaxation of the glass in our DFT code, 6 runs (103 atoms): 278 to 974 s each on 16 vCPUs (AMD EPYC, Intel Xeon).", "levels of the glass in our DFT code, once with HSE06 and twice with dielectric-dependent PBE0, 6 runs (103 atoms): 514 to 1,529 s each on 16 vCPUs (AMD EPYC, Intel Xeon).", "melt and quench of the insulator on the channel with PET-MAD, 10 runs (284 atoms): 1,105 to 1,804 s each on 16 vCPUs (AMD EPYC, Intel Xeon).", "r²SCAN relaxation of the stack in our DFT code, 10 runs (374 atoms): 519 to 930 s each on 16 vCPUs (AMD EPYC, Intel Xeon)."]}